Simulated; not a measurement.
{"title": "On α-cristobalite SiO₂(101) with 4.9 F per nm², one Si atom takes 1 dmae in exchange for the surface's halide", "sort": "ligand exchange", "process": "A model of a step in thermal atomic layer etching. Materials and reagents are varied systematically, so this pair needn't be a known or workable etch.", "surface": "α-cristobalite SiO₂(101) with 4.9 F per nm². The reacting atom is one of the top Si atoms, chosen for its bonds to F. It starts with 3 O and 1 F as neighbours, of which 1 F is terminal.", "notation": "Each energy is that of its equation's right side less the left, so it's negative where energy is released. What isn't in square brackets is a gas. dmae is 2-dimethylaminoethoxide.", "series": [{"series": "On fluorides and fluorinated surfaces, a metal atom takes 1 dmae in exchange for the surface's halide", "what_changes": "the surface", "here": "α-cristobalite SiO₂(101) with 4.9 F per nm²"}, {"series": "On α-cristobalite SiO₂(101) with 4.9 F per nm², one Si atom takes 1 of an anionic ligand in exchange for the surface's halide", "what_changes": "the ligand", "here": "dmae"}], "method": {"slab": "The slab was cut from the bulk crystal, with two sheets of tetrahedra. Its lowest layers are held at the bulk's places, and their cut bonds are capped with H. Its top was annealed with the learned potential PET-MAD-S 1.6, and r²SCAN+rVV10 then chose among several forms. For this record DFT relaxed all but the 40 held atoms of the slab's 104 (Si₃₂H₈O₅₆F₈), in a periodic cell of 12.86 by 12.86 Å at 99° (1.63 nm²) that is 27.5 Å high.", "dft": "Plane-wave PAW DFT in our DFT code, with a cutoff of 570 eV (around which the plane waves fade out), the Γ point alone, Gaussian smearing of 0.02 eV and a dipole correction. Each gas is one molecule in a box, at the same cutoff. Structures were converged on r²SCAN+rVV10's own forces, to 0.03 eV/Å unless a doubt says otherwise, by our optimiser, in which a learned potential only chooses the next point. Each energy is then a single point with a search for lower electronic states, magnetic ones included. The values in HSE06-D3(BJ), rev-vdW-DF2, RPBE and ωB97M-V are such single points on r²SCAN+rVV10's structures, and not those methods' own minima or saddles. RPBE has no dispersion term, so can put a state that dispersion binds, as it does a large adsorbed molecule, far too high.", "search": "Each changed surface was searched with the potential PET-MAD-S 1.6, learned from r²SCAN without spin, with D3(BJ) added, in 144 relaxations from random starts, short hot dynamics, ligands placed anew and hops of anions. Only forms in which every ligand is whole and bonded to the reacting atom, and no other metal atom has moved by over 1.6 Å, were counted. Molecules' shapes and spins were searched with the learned potential OrbMol-v2. DFT relaxed the lowest one or few of each, and its own lowest is given. A lower form may exist."}, "known_errors": ["This sort missed our check against the temperatures at which chlorosilanes and TiCl₄ begin to etch fluoride powders, which tests only an order. Over 17 cases, the energy of an atom's whole removal from one flat face in r²SCAN+rVV10 put 28 of 38 like pairs (74%) in the measured order, where the mark was 75% and chance gives 50%. Those cases rest on seven slabs, and no other ligand or sort of surface was tested.", "A search with twice the effort and another seed led DFT to a form of one of the changed surfaces over 0.1 eV lower in 11 of 46 repeated cases (by up to 1.33 eV). Those repeats were made without any deeper search. On halides, slabs with 1.5 to 2.1 times the atoms changed 12 cases' energies by 0.076 eV on average (2.1% of their mean size), and by at most 0.22. VASP, on the same structures and where it found the same total moments, changed 26 cases' energies by 0.035 eV on average (1.3% of their mean size), and by at most 0.18. A finer k-mesh changed 24 cases' energies by 0.007 eV on average (0.2% of their mean size), and by at most 0.08.", "With two or more ligands on the atom, one search alone can miss a far lower form. ", "Molecules and crystals passed our check of the changes between like cases, against measured or tabulated enthalpies, which include the vibrations that these energies lack. r²SCAN+rVV10's mean errors, with their shares of the enthalpies' mean size, were 0.17 eV (5%) for 19 sublimations of halides, 0.10 eV (9%) for 13 gaseous dimers and adducts, 0.31 eV (33%) for 9 gas reactions that each exchange two to four F for Cl (half of it from InF₃ alone) and 0.33 eV (35%) for 4 reactions that form gaseous acetylacetonates. In the first two groups its values mostly lie above the enthalpies. On r²SCAN+rVV10's structures the four shares were 4, 8, 50 and 52% in HSE06-D3(BJ); 11, 10, 39 and 46% in rev-vdW-DF2; 43, 42, 41 and 53% in RPBE; 4, 5, 35 and 24% in ωB97M-V.", "Energies are electronic ones, extrapolated to no smearing, with no zero-point, thermal or entropy terms and no spin–orbit coupling. They hold for this slab and coverage, and the slab's size wasn't varied for this case.", "These are differences between minima. No barrier was calculated, nor any decomposition of the ligands, and each gas is the one written molecule, though some would condense or form larger ones."], "values": [{"quantity": "energy to take up the last ligand from its acid", "definition": "[the starting surface] + Hdmae → [the surface with 1 dmae on its Si atom and 1 F fewer] + HF", "eV": {"r²SCAN+rVV10": -0.04, "HSE06-D3(BJ)": -0.06, "rev-vdW-DF2": -0.03, "RPBE": 0.94, "ωB97M-V": -0.16}, "agreement": "The 4 methods with dispersion agree on the sign, and span 0.13 eV. RPBE, without dispersion, has the opposite sign to r²SCAN+rVV10."}], "states": {"about": "All of these are r²SCAN+rVV10's, unless a key names another method. An atom's number is its place in the cell, and a bonded neighbour is any atom within about 1.3 times the sum of the covalent radii. A slab's gap and edges are those of the whole thin slab at its k-points, surface states and underside included, so they aren't the material's own. The dipole is the whole cell's, and is positive where its positive end is on top. Numbers differ from state to state. Positions are those of the reacting atom, its ligands and their bonded neighbours, or of the atoms around a vacancy, with the vacuum along +z.", "each": [{"state": "the starting surface", "formula": "Si₃₂H₈O₅₆F₈", "bonded_neighbours_Å": {"Si82": "F102 1.57, O86 1.61, O80 1.61, O58 1.62"}, "bonds_that_tie_it_to_the_surface_Å": {"Si82": [1.61, 1.61, 1.62]}, "bader_charges_e": {"Si82": 3.37}, "gap_eV": {"r²SCAN+rVV10": 7.07, "HSE06-D3(BJ)": 8.23}, "band_edges_from_the_vacuum_eV": {"r²SCAN+rVV10": {"highest_filled": -9.39, "lowest_empty": -2.32}, "HSE06-D3(BJ)": {"highest_filled": -10.29, "lowest_empty": -2.06}}, "dipole_e_Å": -1.07, "positions_Å": "O58 3.66 1.54 11.73; O80 2.19 3.58 12.39; Si82 3.50 2.74 12.79; O86 4.80 3.69 12.83; F102 3.30 2.15 14.23"}, {"state": "the surface with 1 dmae on its Si atom and 1 F fewer", "formula": "Si₃₂C₄H₁₈NO₅₇F₇", "other_starts_relaxed_by_dft_lie_higher_by_eV": [0.15, 0.4, 0.4], "bonded_neighbours_Å": {"Si82": "O86 1.65, O80 1.65, O104 1.66, O58 1.69, N107 2.14"}, "bonds_that_tie_it_to_the_surface_Å": {"Si82": [1.65, 1.65, 1.69]}, "ligands'_bonds_to_metal_atoms_Å": ["dmae: O104–Si82 1.66, N107–Si82 2.14"], "rise_from_its_starting_place_Å": 0.17, "bader_charges_e": {"Si82": 3.33, "O104": -1.4, "N107": -1.16, "sum over the ligands": -0.74}, "gap_eV": {"r²SCAN+rVV10": 5.89, "HSE06-D3(BJ)": 6.94}, "band_edges_from_the_vacuum_eV": {"r²SCAN+rVV10": {"highest_filled": -7.17, "lowest_empty": -1.27}, "HSE06-D3(BJ)": {"highest_filled": -7.97, "lowest_empty": -1.03}}, "dipole_e_Å": -0.05, "positions_Å": "O58 3.71 1.79 11.55; O80 2.17 3.51 12.48; Si82 3.52 2.69 12.97; O86 4.86 3.64 12.87; O104 3.57 1.32 13.90; C105 3.89 1.32 15.27; C106 4.15 2.77 15.69; N107 3.21 3.58 14.89; C108 1.83 3.35 15.36; C109 3.52 5.01 14.99; H110 3.06 0.88 15.83; H111 4.77 0.70 15.44; H112 4.00 2.93 16.76; H113 5.16 3.07 15.41; H114 1.54 2.32 15.18; H115 1.16 4.00 14.81; H116 1.76 3.58 16.42; H117 2.89 5.56 14.29; H118 4.57 5.18 14.76; H119 3.32 5.37 16.01"}, {"state": "Hdmae", "formula": "C₄H₁₁NO", "bonded_neighbours_Å": {"H1": "O2 0.97"}, "bader_charges_e": {"H1": 0.57, "O2": -1.14, "N5": -1.05}}, {"state": "HF", "formula": "HF", "bonded_neighbours_Å": {"H1": "F2 0.92"}, "bader_charges_e": {"H1": 0.72, "F2": -0.72}}]}, "run_times": ["r²SCAN+rVV10 relaxation in our DFT code, with the learned potential PET-MAD choosing the steps, 5 runs (104 to 119 atoms): 38 to 166 s each on 16 vCPUs (AMD EPYC, Intel Xeon).", "r²SCAN+rVV10 single point in our DFT code, with a search for lower electronic states, 5 runs (104 to 119 atoms): 71 to 114 s each on 16 vCPUs (AMD EPYC, AMD EPYC 9755, Intel Xeon).", "search for low forms with the learned potential PET-MAD and D3(BJ) (104 atoms): 2,280 s on 32 vCPUs (AMD EPYC).", "rev-vdW-DF2 single point in our DFT code, with a search for lower electronic states, 2 runs (104 to 119 atoms): 32 to 77 s each on 16 vCPUs (AMD EPYC).", "RPBE single point in our DFT code, with a search for lower electronic states, 2 runs (104 to 119 atoms): 24 to 44 s each on 16 vCPUs (AMD EPYC, Intel Xeon).", "HSE06-D3(BJ) single point in our DFT code, with a search for lower electronic states (104 atoms): 127 s on 16 vCPUs (AMD EPYC).", "ωB97M-V single point in our DFT code, with a search for lower electronic states (104 atoms): 360 s on 16 vCPUs (AMD EPYC).", "search for low forms with the learned potential PET-MAD and D3(BJ) (119 atoms): 1,406 s on 16 vCPUs (AMD EPYC).", "HSE06-D3(BJ) single point in our DFT code, with a search for lower electronic states (119 atoms): 15 s on one H100.", "ωB97M-V single point in our DFT code, with a search for lower electronic states (119 atoms): 30 s on one H100.", "search for a molecule's low forms with the learned potential OrbMol-v2, 2 runs (2 to 17 atoms): 16 to 43 s each on 8 vCPUs (AMD EPYC).", "r²SCAN+rVV10 relaxation of a molecule in our DFT code, with the learned potential OrbMol-v2 choosing the steps, 2 runs (2 to 17 atoms): 12 to 22 s each on 16 vCPUs (AMD EPYC).", "r²SCAN+rVV10 single point of a molecule in our DFT code, with a search for lower electronic states, 2 runs (2 to 17 atoms): 32 to 51 s each on 8 vCPUs (AMD EPYC).", "rev-vdW-DF2 single point of a molecule in our DFT code, with a search for lower electronic states, 2 runs (2 to 17 atoms): 18 to 31 s each on 8 vCPUs (AMD EPYC).", "RPBE single point of a molecule in our DFT code, with a search for lower electronic states, 2 runs (2 to 17 atoms): 9 to 18 s each on 8 vCPUs (AMD EPYC).", "HSE06-D3(BJ) single point of a molecule in our DFT code, with a search for lower electronic states (17 atoms): 17 s on one H200.", "ωB97M-V single point of a molecule in our DFT code, with a search for lower electronic states (17 atoms): 19 s on one H200.", "HSE06-D3(BJ) single point of a molecule in our DFT code, with a search for lower electronic states (2 atoms): 19 s on 8 vCPUs (AMD EPYC).", "ωB97M-V single point of a molecule in our DFT code, with a search for lower electronic states (2 atoms): 66 s on 8 vCPUs (AMD EPYC)."]}